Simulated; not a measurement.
{"formula": "MnPd7Sb2", "space_group": "I4/mmm", "property": "Bader charges", "method": {"name": "r²SCAN, with Bader's analysis of the density", "program": "our DFT code", "known_error": "In our tests on over 100 crystals, our DFT code's and VASP's mean charges of an element differed by 0.01 e in the median, and by about 0.3 e at most, in perchlorates, where our DFT code's match a calculation with all the electrons."}, "notes": ["Sites are numbered by element in the order of the structure's list, and are given only where an element's atoms differ by 0.05 e or more.", "A Bader charge is not an oxidation state: in a salt it's usually smaller, and in an alloy it also counts how the atoms share the space.", "Our own script averages the atoms' charges, and gives any maximum of the density on a bond between two like atoms of a non-metal or metalloid to those atoms.", "Electrons between the atoms, as in an electride, count as an atom's unless the density has a maximum there.", "The values leave out spin–orbit coupling.", "The remaining notes are on the crystal's structure and ground state.", "r²SCAN can give a metal moments that are too large, or that the real one lacks, and can choose the wrong order."], "caution": "The crystal's structure or ground state is in some doubt; see the notes after the results.", "values": {"mean_charges_e": {"Mn": 0.97, "Pd": -0.31, "Sb": 0.61}, "charges_of_unlike_sites_e": {"Pd1": -0.34, "Pd2": -0.26, "Pd3": -0.33}, "mean_basin_volumes_Å3": {"Mn": 11.2, "Pd": 17.9, "Sb": 19.0}}, "structure": {"cell": {"a": 4.001, "c": 21.828}, "sites": [["Mn", "2a", 0, 0, 0], ["Pd", "2b", 0, 0, 0.5], ["Pd", "4d", 0, 0.5, 0.25], ["Pd", "8g", 0, 0.5, 0.0878], ["Sb", "4e", 0, 0, 0.3331]], "relaxed_in": "r²SCAN", "starting_structure": "a calculated one from the Alexandria database"}, "ground_state": {"method": "r²SCAN", "program": "our DFT code", "energy_above_hull_meV_per_atom": 52, "magnetic_order": "ferromagnetic", "kind_of_order_is_decided_in_this_method": false}, "notes_on_the_results": {"notes": ["The remaining notes are on the crystal's structure and ground state.", "The magnetic order is undecided, since the lowest states are too close to rank with confidence."]}, "run_times": {"this_property": ["Our DFT code, r²SCAN single point with Bader charges (10 atoms, 576 k-points, spin-polarised): 25 s on 16 vCPUs (AMD EPYC)."]}}